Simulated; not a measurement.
{"material": "amorphous Y₆₂Nb₃₈ oxide", "family": "amorphous high-κ oxides", "design": {"base": "Y", "second": "Nb", "second_percent": 38, "third": null, "third_percent": 0, "fourth": null, "fourth_percent": 0, "nitrogen": 0}, "nominal_atomic_percent": {"Nb": 13.19, "O": 65.28, "Y": 21.53}, "method": "One cell of this glass, which learned potentials quenched from the melt and DFT then relaxed. One cell's values scatter about the glass's. Springs kept the hot anions from pairing. So fast a quench leaves more disorder than a real glass has, and the composition may really crystallise or unmix. VASP then calculated the cells in r²SCAN+rVV10 at one k-point, without spin. A cell counts as relaxed if no force is over 0.15 eV/Å. A learned potential proposes how the ions follow a strain or a field, and directions in which it slides are pinned. That can leave one cell's modulus a fifth too high. The moduli are Voigt's averages, an upper bound. Neighbours are counted within 1.32 times the cation's usual distance to its three nearest anions, and their means are over the cations. The mean bond length averages each kind of bond's median. The formation energy is from the elements' crystals and molecules, whose runs had their own cutoff and k-meshes, with no correction. The electrons' responses are plain r²SCAN's. The spectrum is of independent electrons on a finer mesh, with the empty bands raised by HSE06's shift. Tauc's line is fitted where α is 30,000 to 200,000 per cm, and no gap is given where it ends well below the cells' lowest transitions. The index is at 633 nm, from ε∞ in a finite field, with that spectrum's dispersion.", "check_against_measurements": {"summary": "Against measurements on dense films and bulk glasses of oxides and oxynitrides, this method's mean error, and its root-mean-square error in a change, were: density 1% low and 5% (45 cases); Young's modulus 18% low and 21% (29 cases); index 1% high and 3% (34 cases); dielectric constant κ 3% low and 37% (76 cases); Tauc gap 13% low and 23% (31 cases, and 1 with no value). Over amorphous materials of all sorts, they were 1% high and 2% for 50 bond lengths, and 1% high and 13% for 53 coordination numbers. No formation energy or thermal conductivity was compared.", "properties": {"density": {"bar": "met", "least_change_taken_as_resolved": "12%"}, "Young's modulus": {"bar": "missed, with an error in a change of 21% (23% among films), against a bar of 11% and 64% for predicting no change", "least_change_taken_as_resolved": "26%"}, "refractive index": {"bar": "missed, with an error in a change of 4.1% among films, against a bar of 3.5% and 19% for predicting no change", "least_change_taken_as_resolved": "7%"}, "dielectric constant κ": {"bar": "missed, with an error in a change of 37% (45% among films), against a bar of 15% and 90% for predicting no change", "least_change_taken_as_resolved": "57%"}, "Tauc gap": {"bar": "missed, with an error in a change of 23%, against a bar of 9% and 39% for predicting no change", "least_change_taken_as_resolved": "26%"}, "mean bond length": {"bar": "missed, with an error in a change of 2.7% among films, against a bar of 2% and 22% for predicting no change", "least_change_taken_as_resolved": "4%"}, "mean coordination number": {"bar": "missed, with an error in a change of 13% (15% among films), against a bar of 10% and 69% for predicting no change", "least_change_taken_as_resolved": "17%"}}}, "atoms_in_the_cell": {"Nb": 13, "O": 64, "Y": 21}, "density_g_per_cm3": 4.988, "youngs_modulus_gpa": 100.367, "mean_coordination": 6.294, "mean_bond_length_angstrom": 2.198, "formation_energy_ev_per_atom": -3.464, "static_dielectric_constant": 18.762, "refractive_index": 2.055, "tauc_gap_ev": 4.558, "bulk_modulus_gpa": 83.886, "shear_modulus_gpa": 38.585, "electronic_dielectric_constant": 4.064, "hse06_gap_between_levels_at_gamma_ev": 4.305, "failures": [], "structure_from_the_learned_potential": {"cubic_cell_side_angstrom": 11.106, "positions_angstrom": {"Nb": [[3.013, 2.381, 1.503], [1.088, 2.067, 6.152], [9.467, 0.339, 4.051], [7.862, 10.215, 6.912], [4.053, 9.757, 6.28], [4.292, 4.028, 9.337], [8.051, 7.07, 6.472], [2.238, 5.073, 3.941], [2.718, 9.078, 10.118], [1.42, 6.513, 9.133], [7.051, 7.555, 0.898], [8.356, 5.268, 3.113], [2.034, 7.695, 1.766]], "O": [[8.479, 5.157, 6.656], [10.024, 7.414, 6.652], [6.188, 8.947, 1.98], [8.013, 1.508, 3.869], [4.596, 8.239, 7.235], [9.441, 4.383, 9.742], [9.45, 4.434, 1.761], [1.174, 3.871, 4.986], [0.733, 0.52, 7.208], [6.066, 2.229, 5.542], [3.21, 1.118, 0.099], [8.811, 0.584, 6.113], [4.42, 9.758, 9.902], [6.118, 10.332, 6.006], [0.953, 5.18, 10.364], [1.362, 8.915, 2.996], [4.299, 2.167, 9.113], [0.805, 5.581, 7.661], [6.389, 0.931, 1.481], [5.388, 4.057, 7.716], [7.096, 4.101, 3.799], [1.033, 6.405, 4.326], [5.799, 4.497, 10.332], [8.753, 7.056, 1.846], [1.797, 3.934, 2.364], [0.399, 6.917, 1.575], [8.22, 8.878, 5.526], [3.932, 0.939, 2.594], [0.403, 1.8, 9.831], [7.27, 9.324, 10.835], [9.746, 10.122, 7.957], [2.427, 1.342, 5.108], [10.439, 2.976, 6.968], [3.894, 0.098, 7.435], [2.017, 2.857, 7.643], [2.131, 8.281, 8.464], [9.926, 0.937, 2.192], [3.394, 5.637, 8.676], [10.952, 7.46, 9.678], [5.472, 7.137, 11.023], [2.495, 7.298, 10.884], [7.778, 2.549, 7.938], [3.216, 6.415, 2.476], [8.471, 9.947, 3.164], [10.693, 9.974, 4.63], [6.427, 7.041, 5.345], [7.051, 11.024, 8.377], [9.335, 0.252, 10.42], [8.139, 6.997, 10.429], [10.84, 1.602, 4.599], [9.624, 4.112, 4.267], [7.867, 8.496, 7.961], [2.257, 9.578, 5.806], [4.425, 3.471, 2.354], [6.636, 6.444, 7.908], [3.72, 5.21, 4.986], [4.332, 9.759, 4.324], [1.389, 1.397, 2.069], [1.414, 10.37, 9.95], [6.597, 5.947, 2.019], [10.191, 9.454, 0.917], [3.325, 3.793, 11.095], [2.885, 9.412, 1.032], [9.013, 6.6, 4.354]], "Y": [[0.17, 0.293, 0.429], [10.205, 8.38, 2.966], [4.713, 5.284, 1.131], [6.483, 8.962, 4.165], [5.887, 2.154, 3.394], [9.596, 1.179, 8.442], [4.825, 5.988, 6.693], [6.043, 8.265, 9.143], [8.205, 2.956, 5.686], [2.357, 10.818, 3.71], [4.815, 10.733, 0.936], [7.537, 4.579, 8.773], [5.728, 1.605, 7.507], [0.219, 3.737, 8.887], [9.992, 5.911, 0.112], [9.339, 9.022, 9.861], [0.217, 9.324, 6.632], [10.641, 5.417, 5.772], [2.391, 1.077, 8.934], [8.163, 10.908, 1.144], [10.906, 2.983, 2.852]]}}, "structure_relaxed_by_dft": {"cubic_cell_side_angstrom": 11.092, "positions_angstrom": {"Nb": [[3.006, 2.38, 1.496], [1.096, 2.081, 6.139], [9.456, 0.344, 4.055], [7.864, 10.197, 6.908], [4.065, 9.74, 6.265], [4.282, 4.007, 9.316], [8.04, 7.059, 6.478], [2.242, 5.077, 3.927], [2.706, 9.066, 10.122], [1.429, 6.501, 9.116], [7.049, 7.552, 0.891], [8.332, 5.266, 3.104], [2.011, 7.681, 1.773]], "O": [[8.47, 5.151, 6.654], [10.004, 7.393, 6.642], [6.169, 8.938, 1.972], [8.006, 1.515, 3.852], [4.597, 8.22, 7.232], [9.429, 4.361, 9.74], [9.44, 4.443, 1.76], [1.16, 3.854, 4.955], [0.737, 0.526, 7.193], [6.057, 2.212, 5.528], [3.174, 1.101, 0.099], [8.794, 0.592, 6.092], [4.406, 9.756, 9.898], [6.109, 10.301, 6.014], [0.947, 5.176, 10.355], [1.343, 8.917, 2.993], [4.3, 2.145, 9.102], [0.798, 5.578, 7.646], [6.381, 0.925, 1.481], [5.379, 4.05, 7.696], [7.068, 4.104, 3.802], [1.029, 6.403, 4.322], [5.79, 4.477, 10.316], [8.732, 7.06, 1.842], [1.803, 3.928, 2.353], [0.381, 6.9, 1.579], [8.221, 8.869, 5.514], [3.929, 0.944, 2.589], [0.41, 1.791, 9.821], [7.272, 9.315, 10.828], [9.743, 10.114, 7.931], [2.439, 1.356, 5.104], [10.431, 2.992, 6.951], [3.89, 0.089, 7.419], [2.023, 2.861, 7.642], [2.15, 8.265, 8.454], [9.923, 0.945, 2.195], [3.382, 5.63, 8.682], [10.943, 7.46, 9.654], [5.453, 7.137, 11.008], [2.465, 7.292, 10.89], [7.77, 2.546, 7.919], [3.201, 6.393, 2.47], [8.459, 9.94, 3.162], [10.67, 9.96, 4.642], [6.423, 7.028, 5.343], [7.064, 11.02, 8.373], [9.338, 0.245, 10.397], [8.125, 6.995, 10.403], [10.837, 1.591, 4.602], [9.595, 4.104, 4.262], [7.869, 8.49, 7.955], [2.263, 9.566, 5.782], [4.426, 3.469, 2.321], [6.639, 6.44, 7.912], [3.706, 5.192, 4.996], [4.345, 9.754, 4.3], [1.393, 1.396, 2.084], [1.381, 10.335, 9.929], [6.589, 5.933, 2.007], [10.181, 9.445, 0.927], [3.308, 3.776, 11.061], [2.861, 9.412, 1.038], [8.978, 6.594, 4.348]], "Y": [[0.193, 0.293, 0.441], [10.182, 8.374, 2.977], [4.7, 5.29, 1.109], [6.477, 8.945, 4.15], [5.88, 2.152, 3.383], [9.577, 1.188, 8.424], [4.83, 5.981, 6.683], [6.039, 8.263, 9.139], [8.18, 2.959, 5.677], [2.364, 10.806, 3.704], [4.806, 10.71, 0.947], [7.525, 4.566, 8.777], [5.723, 1.594, 7.493], [0.223, 3.728, 8.888], [9.981, 5.909, 0.105], [9.351, 9.028, 9.853], [0.233, 9.306, 6.63], [10.624, 5.389, 5.769], [2.387, 1.058, 8.917], [8.167, 10.918, 1.137], [10.893, 2.99, 2.862]]}}, "run_times": ["melt and quench on the learned potential PET-MAD-S 1.6 (with VASP's single points, to correct its pressure), 6 runs (98 atoms): 8,248 to 15,454 s each on 4 vCPUs (AMD EPYC).", "r²SCAN+rVV10 relaxation in VASP, 6 runs (98 atoms): 333 to 3,164 s each on 16 vCPUs (AMD EPYC, Intel Xeon).", "r²SCAN response to a field in VASP, 4 runs (98 atoms): 1,958 to 3,165 s each on 16 vCPUs (AMD EPYC).", "r²SCAN+rVV10 force constants in VASP, 4 runs (98 atoms): 545 to 683 s each on 16 vCPUs (AMD EPYC).", "r²SCAN+rVV10 elastic constants in VASP, 6 runs (98 atoms): 911 to 1,882 s each on 16 vCPUs (AMD EPYC).", "HSE06 levels in VASP, 4 runs (98 atoms): 327 to 401 s each on 16 vCPUs (AMD EPYC, Intel Xeon).", "r²SCAN optical spectrum in VASP, 4 runs (98 atoms): 712 to 1,205 s each on 16 vCPUs (AMD EPYC)."]}